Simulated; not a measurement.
{"formula": "C2H7IN6", "space_group": "Pna2_1", "property": "spin–orbit splittings at the band edges", "method": {"name": "r²SCAN with spin–orbit coupling", "program": "dft", "known_error": "In our tests on 11 semiconductors with no atom heavier than tellurium, r²SCAN's split-off energies were typically 5% under the measured ones (in Carrier and Wei, arXiv:cond-mat/0403409), while its gaps are usually too narrow, and its spin splittings have had only one test against measurement (Sakano et al., arXiv:1205.3005)."}, "notes": ["The bands, and so the gap, were made self-consistent with spin–orbit coupling, with no atom moved.", "Coordinates of k are in the reciprocal axes of the conventional cell.", "The remaining notes are on the crystal's structure and ground state.", "In a crystal of molecules, the gap in r²SCAN+rVV10 was typically 35 to 45% narrower than by G₀W₀ in our tests.", "With spin–orbit coupling a gap in r²SCAN+rVV10 is usually too narrow, so it needn't be nearer the real one than the gap without."], "values": {"r²SCAN_gap_without_the_coupling_eV": 3.22, "r²SCAN_gap_with_the_coupling_eV": 3.03, "valence_top_at": "near k = (0.33, 0, 0)", "conduction_bottom_at": "near k = (0.33, 0, 0)", "valence_spin_splitting_meV": 17, "valence_spin_splitting_coefficient_α_eV_Å": 0.13, "conduction_spin_splitting_meV": 0}, "structure": {"cell": {"a": 9.173, "b": 16.96, "c": 4.876}, "sites": [["C", "4a", 0.0886, 0.1559, 0], ["C", "4a", 0.1702, 0.8899, 0.4897], ["H", "4a", 0.0498, 0.4427, 0.2175], ["H", "4a", 0.0677, 0.2185, 1.0342], ["H", "4a", 0.1147, 0.5302, 0.1033], ["H", "4a", 0.1662, 0.8001, 0.2123], ["H", "4a", 0.1833, 0.1375, 0.1177], ["H", "4a", 0.1063, 0.1439, 0.7828], ["H", "4a", 0.1689, 0.3513, 0.7388], ["N", "4a", 0.026, 0.944, 0.7992], ["N", "4a", 0.0353, 0.8894, 0.5956], ["N", "4a", 0.1493, 0.9773, 0.8254], ["N", "4a", 0.1192, 0.4701, 0.0834], ["N", "4a", 0.2232, 0.847, 0.2894], ["N", "4a", 0.2407, 0.9456, 0.6349], ["I", "4a", 0.0688, 0.6793, 0.9764]], "relaxed_in": "r²SCAN+rVV10", "starting_structure": "a measured one from the Crystallography Open Database"}, "ground_state": {"method": "r²SCAN+rVV10", "program": "dft", "energy_above_hull_meV_per_atom": 281, "magnetic_order": "none"}, "notes_on_the_results": {"notes": ["Without the coupling, neither edge is a threefold level that lies clear of the other bands, so no split-off energy is given.", "Spins at the valence edge: the band's two branches lie 17 meV apart. The edge lies 0.114 Å⁻¹ from the zone-boundary point k = (0.5, 0, 0), where time reversal makes them meet, and 10 meV higher than the band there. Near that point they part by 2αk, with a linear coefficient α of 0.13 eV Å along [1 0 0], 0.09 along [0 0 1], and next to nothing at right angles to both. The two branches carry next to no spin. What they have is about 7% of a full spin, and its share on one axis, 100%, doesn't count.", "Spins at the conduction edge: the band's two branches lie within 1 meV of each other. The edge lies 0.057 Å⁻¹ from the zone-boundary point k = (0.5, 0, 0), where time reversal makes them meet, and 1.2 meV lower than the band there. That is more than the splitting, so the edge has been moved by something else, and no linear coefficient describes it.", "The remaining notes are on the crystal's structure and ground state.", "Its volume ends 5% smaller and its cell's c ends 11% shorter than in the measured structure from which it began. The calculation leaves out thermal and zero-point expansion."]}, "run_times": {"this_property": ["r²SCAN single point (64 atoms, 12 k-points): 27 s on 4 vCPUs (Intel Xeon).", "r²SCAN single point (64 atoms, 60 k-points): 19 s on 16 vCPUs (AMD EPYC).", "r²SCAN single point with band energies, 2 runs (64 atoms, 12 k-points): 23 s (bands at 16 k-points) and 55 s (bands at 37 k-points) on 16 vCPUs (Intel Xeon).", "r²SCAN+SOC single point with band energies (64 atoms, 12 k-points, with a search for the band edges over many further k-points): 5.9 min on 16 vCPUs (Intel Xeon).", "Together these used 2.0 vCPU-hours."]}}